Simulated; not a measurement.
{"formula": "KAgS2", "space_group": "C2/c", "property": "band gap", "method": {"name": "HSE06, without phonons or spin–orbit coupling, but for the values that name the coupling", "program": "dft", "known_error": "In our tests on 80 compounds of Cu or Ag, HSE06 missed the measured gap by 0.35 eV on average, and was usually too narrow."}, "notes": ["HSE06's band edges were sought on its k-mesh, at points where the ground state's bands lie at or near their edges, and where its own levels pointed to a narrower gap. So a place that symmetry doesn't fix is usually taken from those bands, and is only rough.", "Coordinates of k are in the reciprocal axes of the conventional cell."], "structure": {"cell": {"a": 6.951, "b": 5.938, "c": 10.259, "beta": 101.94}, "sites": [["K", "4e", 0, 0.1488, 0.25], ["Ag", "4c", 0.25, 0.25, 0], ["S", "8f", 0.038, 0.355, 0.6546]], "relaxed_in": "r²SCAN+rVV10", "starting_structure": "a calculated one from the Alexandria database"}, "values": {"band_gap_eV": 2.22, "gap_type": "indirect", "valence_top_at": "zone-boundary point k = (0.5, 0.5, −0.5)", "conduction_bottom_at": "near k = (0.26, 0, 0.18)", "least_direct_gap_eV": 2.47, "least_direct_gap_at": "zone-boundary point k = (0.5, 0.5, −0.5)", "band_gap_with_spin_orbit_eV": 2.21}, "ground_state": {"method": "r²SCAN+rVV10", "program": "dft", "energy_above_hull_meV_per_atom": 101, "band_gap_eV": 1.49, "magnetic_order": "none"}, "notes_on_the_results": {"notes": ["The gap with spin–orbit coupling is HSE06's, less the 0.01 eV that the coupling takes from the gap in r²SCAN on this structure."]}, "run_times": {"this_property": ["HSE06 single point with band energies (8 atoms, 75 k-points, bands at 6 k-points): 22 s on 16 vCPUs (Intel Xeon).", "r²SCAN single point, 2 runs (8 atoms): 6 s (48 k-points) and 18 s (192 k-points) on 4 vCPUs (Intel Xeon).", "r²SCAN single point with band energies, 3 runs (8 atoms, 48 k-points): from 6 s (bands at 15 k-points) to 14 s (bands at 105 k-points) on 4 vCPUs (Intel Xeon), summing to 31 s.", "r²SCAN+SOC single point with band energies (8 atoms, 48 k-points, with a search for the band edges over many further k-points): 14 s on 16 vCPUs (Intel Xeon).", "Together these used 13 vCPU-minutes.", "Of these, the runs added for a study of the band edges with spin–orbit coupling (methods run: r²SCAN, r²SCAN+SOC) used 7.4 vCPU-minutes.", "A calculation may also rest on runs that weren't added for it."]}}